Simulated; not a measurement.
{"formula": "ZrTi2Ni9", "space_group": "R-3m", "property": "shifts of the vibrations at Γ with pressure", "method": {"name": "harmonic modes at Γ, from force constants by perturbation theory in r²SCAN, in cells with 2% less and more volume, with the shape and atoms relaxed", "program": "The DFT code, with our own scripts for the modes and their slopes", "known_error": "In our only test on a metal, Sb, the slope was nearly twice the measured one, while in 14 insulators without moments, half of 62 measured slopes, all under 10 cm⁻¹ per GPa, were met within 0.4."}, "notes": ["A Grüneisen parameter is −d ln ν/d ln V, and a slope is that times the frequency over the bulk modulus, both at zero pressure and 0 K.", "In our tests, two codes' Grüneisen parameters differed by up to 0.15 for lines above 170 cm⁻¹, and mostly by up to 0.4 for those from 90 to 150, and none under 90 was compared. For a line near 90 cm⁻¹ that pressure softens fast, they were −5.9 and −4.4.", "In our tests on 20 non-magnetic metals in r²SCAN, 1.5 times the k-points along each axis changed the highest line's Grüneisen parameter by 3% or less in 18, and by 10 and 14% in the other two.", "The k-points can move a metal's low modes far: in our tests a denser mesh raised one by half in one metal, and made a large imaginary one real in another."], "caution": "Some of these results are doubtful; see the notes after them.", "structure": {"cell": {"a": 5.125, "c": 18.794}, "sites": [["Zr", "3a", 0, 0, 0], ["Ti", "6c", 0, 0, 0.2188], ["Ni", "9e", 0.5, 0, 0], ["Ni", "18h", 0.1587, 0.8413, 0.5545]], "relaxed_in": "r²SCAN", "starting_structure": "a calculated one from the Materials Project"}, "values": {"highest_mode_slope_cm-1_per_GPa": 2.8, "highest_mode_gruneisen_parameter": 1.92, "least_gruneisen_parameter_of_modes_from_50_cm-1": 1.4, "modes": [{"frequency_cm-1": 128, "symmetry": "Eu", "allowed_in": "infrared", "gruneisen_parameter": 1.5, "slope_cm-1_per_GPa": 0.9, "kinetic_energy_and_motion": "Ni 50%, Zr 33%, Ti 17%"}, {"frequency_cm-1": 149, "symmetry": "Eg", "allowed_in": "Raman", "gruneisen_parameter": 1.4, "slope_cm-1_per_GPa": 1.0, "kinetic_energy_and_motion": "Ni 94%"}, {"frequency_cm-1": 151, "symmetry": "Eu", "allowed_in": "infrared", "gruneisen_parameter": 1.7, "slope_cm-1_per_GPa": 1.3, "kinetic_energy_and_motion": "Ni 83%, Zr 16%"}, {"frequency_cm-1": 154, "symmetry": "A2u", "allowed_in": "infrared", "gruneisen_parameter": 1.6, "slope_cm-1_per_GPa": 1.2, "kinetic_energy_and_motion": "Zr 52%, Ni 39%"}, {"frequency_cm-1": 170, "symmetry": "Eg", "allowed_in": "Raman", "gruneisen_parameter": 1.61, "slope_cm-1_per_GPa": 1.4, "kinetic_energy_and_motion": "Ti 61%, Ni 39%"}, {"frequency_cm-1": 174, "symmetry": "A2g", "allowed_in": "neither Raman nor infrared", "gruneisen_parameter": 1.56, "slope_cm-1_per_GPa": 1.3, "kinetic_energy_and_motion": "Ni 100%"}, {"frequency_cm-1": 174, "symmetry": "Eu", "allowed_in": "infrared", "gruneisen_parameter": 1.58, "slope_cm-1_per_GPa": 1.4, "kinetic_energy_and_motion": "Ni 98%"}, {"frequency_cm-1": 196, "symmetry": "A1u", "allowed_in": "neither Raman nor infrared", "gruneisen_parameter": 1.56, "slope_cm-1_per_GPa": 1.5, "kinetic_energy_and_motion": "Ni 100%"}, {"frequency_cm-1": 200, "symmetry": "A1g", "allowed_in": "Raman", "gruneisen_parameter": 1.72, "slope_cm-1_per_GPa": 1.7, "kinetic_energy_and_motion": "Ti 56%, Ni 44%"}, {"frequency_cm-1": 205, "symmetry": "Eg", "allowed_in": "Raman", "gruneisen_parameter": 1.56, "slope_cm-1_per_GPa": 1.6, "kinetic_energy_and_motion": "Ni 99%"}, {"frequency_cm-1": 208, "symmetry": "Eu", "allowed_in": "infrared", "gruneisen_parameter": 1.77, "slope_cm-1_per_GPa": 1.8, "kinetic_energy_and_motion": "Ni 63%, Ti 32%"}, {"frequency_cm-1": 215, "symmetry": "A2u", "allowed_in": "infrared", "gruneisen_parameter": 1.97, "slope_cm-1_per_GPa": 2.1, "kinetic_energy_and_motion": "Ti 50%, Ni 41%"}, {"frequency_cm-1": 229, "symmetry": "A1u", "allowed_in": "neither Raman nor infrared", "gruneisen_parameter": 1.67, "slope_cm-1_per_GPa": 1.9, "kinetic_energy_and_motion": "Ni 100%"}, {"frequency_cm-1": 232, "symmetry": "Eu", "allowed_in": "infrared", "gruneisen_parameter": 1.97, "slope_cm-1_per_GPa": 2.2, "kinetic_energy_and_motion": "Ni 87%"}, {"frequency_cm-1": 239, "symmetry": "A2u", "allowed_in": "infrared", "gruneisen_parameter": 2.43, "slope_cm-1_per_GPa": 2.9, "kinetic_energy_and_motion": "Ni 76%, Ti 18%"}, {"frequency_cm-1": 256, "symmetry": "A2u", "allowed_in": "infrared", "gruneisen_parameter": 2.22, "slope_cm-1_per_GPa": 2.8, "kinetic_energy_and_motion": "Ni 87%"}, {"frequency_cm-1": 261, "symmetry": "Eu", "allowed_in": "infrared", "gruneisen_parameter": 2.19, "slope_cm-1_per_GPa": 2.8, "kinetic_energy_and_motion": "Ni 72%, Ti 22%"}, {"frequency_cm-1": 263, "symmetry": "Eg", "allowed_in": "Raman", "gruneisen_parameter": 2.4, "slope_cm-1_per_GPa": 3.1, "kinetic_energy_and_motion": "Ni 68%, Ti 32%"}, {"frequency_cm-1": 268, "symmetry": "A1g", "allowed_in": "Raman", "gruneisen_parameter": 2.13, "slope_cm-1_per_GPa": 2.8, "kinetic_energy_and_motion": "Ni 56%, Ti 44%"}, {"frequency_cm-1": 279, "symmetry": "A2u", "allowed_in": "infrared", "gruneisen_parameter": 2.12, "slope_cm-1_per_GPa": 2.9, "kinetic_energy_and_motion": "Ni 83%"}, {"frequency_cm-1": 290, "symmetry": "Eu", "allowed_in": "infrared", "gruneisen_parameter": 2.09, "slope_cm-1_per_GPa": 3.0, "kinetic_energy_and_motion": "Ni 73%, Zr 26%"}, {"frequency_cm-1": 292, "symmetry": "A1g", "allowed_in": "Raman", "gruneisen_parameter": 1.92, "slope_cm-1_per_GPa": 2.8, "kinetic_energy_and_motion": "Ni 100%"}], "bulk_modulus_GPa": 203, "percent_change_of_axes_for_1_percent_of_volume": {"a": 0.34, "c": 0.31}}, "ground_state": {"method": "r²SCAN", "program": "dft", "energy_above_hull_meV_per_atom": 21, "magnetic_order": "none"}, "notes_on_the_results": {"notes": ["If it's really a metal, free electrons largely hide the infrared lines.", "A separate calculation of its harmonic spectrum, by frozen waves, found no imaginary mode at its own wavevectors."]}, "run_times": {"this_property": ["r²SCAN relaxation in a fixed cell, 5 runs (12 atoms, 675 k-points): from 9 s (1 step) to 21 s (3 steps) on 16 vCPUs (AMD EPYC), summing to 70 s.", "r²SCAN DFPT Γ-point phonons with their ground state, 3 runs (12 atoms, 675 k-points): 49 to 56 min each on 16 vCPUs (AMD EPYC), summing to 2.6 h.", "Together these used 42 vCPU-hours."]}}